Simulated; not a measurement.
{"layers_of": "C2H4", "formula": "C2H4", "series": "Only the coverage changes.", "face": "Rh(111)", "about": "Part of a network of reactions for the thermal atomic layer deposition of Rh on itself. The slab was cut from the crystal at rev-vdW-DF2's lattice (a = 3.811 Å), and is 6.6 Å thick, with its lowest 50% of atoms held. In rev-vdW-DF2's tests of this slab with Cl, CO and an adatom, a finer k-mesh than the energies' moved an energy of adsorption by up to 0.01 eV (0.6%), a wider cell (where the site was the same) by 0.04 eV (2.1%), and more held layers by 0.06 eV (3.0%), where the percentages are of those energies' mean size. The clean slab has no moment in rev-vdW-DF2, but r²SCAN+rVV10 has a magnetic state that is 3 meV an atom lower, which isn't used.", "method": "Plane-wave PAW DFT in our DFT code. rev-vdW-DF2 made the structures and vibrations, from starts that learned potentials proposed, and r²SCAN+rVV10, optB88-vdW and RPBE are single points on those structures. optB88-vdW is close kin to rev-vdW-DF2, so their agreement shows little. RPBE has no dispersion, so it binds large fragments too weakly, to the slab and to each other. A star marks what is adsorbed. Energies are electronic, with no zero-point energy unless they say so. PET-MAD ran with D3 dispersion. The slab is Rh64, with its lowest 32 atoms held, in a cell of 1.01 nm² by 22.5 Å, with a dipole correction. Its k-mesh is 2×2 shifted for structures and 3×3 shifted for energies, which are extrapolated from a Gaussian smearing of 0.2 eV. Each energy had a search for lower electronic states. rev-vdW-DF2's also tested for a magnet, and the other methods have spin only where it found one. Each layer is the lowest that was found with every copy whole and touching the slab, and with no atom of the slab over about 1.8 Å from its site. It has to repeat with the cell, so an order that doesn't fit is missed. Copies may not come within bonding distance, of about 1.25 single bonds, except by metal, Si or B atoms, or as bare P. Nothing here tests a layer against breaking up, or against a compound of the film.", "known_errors": ["Against 9 binding energies of H, O and small molecules on Ru, Rh and Ir, derived from measurements, the mean absolute error was 0.33 eV (29% of the mean size) in rev-vdW-DF2, 0.49 (43%) in r²SCAN+rVV10, 0.33 (29%) in optB88-vdW and 0.29 (25%) in RPBE. In rev-vdW-DF2, all of them were too strong. RPBE's error is mostly that of NH₃ and two alkanes, which it binds too weakly or not at all. In rev-vdW-DF2, 7 differences between them of over 0.2 eV (0.61 on average) were 25% off, and 100% had the right sign. So rev-vdW-DF2 missed our pass mark (0.2 eV and 25%, with differences under 50% off and 85% right in sign). Trends between faces are barely tested. No measured case had a halogen, a precursor or a large ligand, or was on Mo or a compound.", "Against the 7 densest layers seen in vacuum on Ru and Rh, the mean absolute error was 0.10 of a layer (17% of the mean size) in rev-vdW-DF2, 0.14 (23%) in r²SCAN+rVV10, 0.10 (17%) in optB88-vdW and 0.08 (14%) in RPBE. Ours end where one more molecule binds by under 30 kT, partly at assumed temperatures, and Cl's and Br's were 56% and 31% too dense in rev-vdW-DF2, though slow sticking may limit the measured ones. Against 2 measured falls of binding with coverage on Ru, the mean absolute error was 0.18 eV (41% of the mean size) in rev-vdW-DF2, 0.15 (34%) in r²SCAN+rVV10, 0.18 (40%) in optB88-vdW and 0.07 (16%) in RPBE. So rev-vdW-DF2 met our pass mark (20% in the layers, and 0.2 eV and 50% in the falls). No measured case was of a large ligand, or on Mo or a compound.", "For 42 random fragments and faces, a search twice as long from another seed differed by 0.010 eV a copy on average over 216 counts (4% of their mean change with coverage), and 0.24 at worst, where no atom of the slab had moved by over 0.8 Å. Where one had, it was 0.037 eV a copy on average over 69 counts (11% of their mean change with coverage), and 0.23 at worst.", "In 54 random cases with no spin in the narrower cells, VASP's r²SCAN+rVV10 gave the changes in a copy's mean energy with coverage within 0.011 eV of this program's on average (2.4% of their mean size), and 0.05 eV at worst."], "search": "At each count the learned potential PET-MAD began 64 to 96 relaxations, of ordered and random arrangements and of changes to the lowest. Another learned potential also ranked the lowest, with short anneals. DFT relaxed up to 4 of each count, and a lower one may exist.", "reaction": "C2H4(g) → C2H4*", "how_to_read": "A further copy's energy is the mean for those added since the row before. Structures have z from the clean slab's highest atom, and leave out H. Distances between copies leave out H.", "clean_face_in_rev-vdW-DF2": {"sides_Å": [[10.78, 0.0], [-5.39, 9.34]], "repeats_of_its_smallest_cell": 16, "work_function_eV": 5.43, "highest_atoms_Å": "Rh -0.01 0.00 -2.17; Rh -1.35 2.34 -2.17; Rh -2.70 4.67 -2.17; Rh -4.05 7.00 -2.17; Rh 2.69 0.00 -2.17; Rh 1.34 2.34 -2.17; Rh -0.01 4.67 -2.17; Rh -1.35 7.01 -2.17; Rh 5.38 0.00 -2.17; Rh 4.04 2.34 -2.17; Rh 2.69 4.67 -2.17; Rh 1.34 7.01 -2.17; Rh 8.08 0.00 -2.17; Rh 6.73 2.34 -2.17; Rh 5.38 4.67 -2.17; Rh 4.04 7.01 -2.17; Rh -0.01 1.56 0.00; Rh -1.35 3.89 0.00; Rh -2.70 6.23 0.00; Rh -4.05 8.56 0.00; Rh 2.69 1.56 0.00; Rh 1.34 3.89 0.00; Rh -0.01 6.23 0.00; Rh -1.36 8.56 0.00; Rh 5.38 1.56 0.00; Rh 4.04 3.89 0.00; Rh 2.69 6.23 0.00; Rh 1.34 8.56 0.00; Rh 8.08 1.56 0.00; Rh 6.73 3.89 0.00; Rh 5.38 6.23 0.00; Rh 4.03 8.56 0.00"}, "layers": [{"copies": 1, "per_nm²": 1.0, "each_further_copy_eV": {"rev-vdW-DF2": -1.26, "r²SCAN+rVV10": -1.5, "optB88-vdW": -1.23, "RPBE": -0.52, "range": "0.98 eV, 87% of their mean size (0.27 eV without RPBE)", "signs": "agree"}, "in_rev-vdW-DF2": {"copies_by_their_bonds": {"C to 1 Rh (×2)": 1}, "bonds_to_the_slab_Å": {"C–Rh": "2.16"}, "mean_bader_charge_e": -0.03, "work_function_eV": 4.94, "largest_move_of_a_slab_atom_Å": 0.23, "structure_Å": "C 3.44 -0.40 2.27; C 4.65 -1.14 2.27"}}, {"copies": 2, "per_nm²": 2.0, "each_further_copy_eV": {"rev-vdW-DF2": -1.2, "r²SCAN+rVV10": -1.44, "optB88-vdW": -1.18, "RPBE": -0.43, "range": "1.01 eV, 95% of their mean size (0.26 eV without RPBE)", "signs": "agree"}, "mean_of_all_copies_eV": {"rev-vdW-DF2": -1.23, "r²SCAN+rVV10": -1.47, "optB88-vdW": -1.21, "RPBE": -0.48}, "in_rev-vdW-DF2": {"copies_by_their_bonds": {"C to 1 Rh (×2)": 2}, "bonds_to_the_slab_Å": {"C–Rh": "2.16"}, "to_the_nearest_other_copy_Å": "4.11", "mean_bader_charge_e": -0.06, "work_function_eV": 4.58, "largest_move_of_a_slab_atom_Å": 0.24, "structure_Å": "C 3.48 4.34 2.27; C 4.59 3.45 2.28; C 1.91 8.14 2.28; C 0.77 8.98 2.27"}}, {"copies": 3, "per_nm²": 3.0, "each_further_copy_eV": {"rev-vdW-DF2": -1.15, "r²SCAN+rVV10": -1.37, "optB88-vdW": -1.14, "RPBE": -0.37, "range": "1.00 eV, 99% of their mean size (0.23 eV without RPBE)", "signs": "agree"}, "mean_of_all_copies_eV": {"rev-vdW-DF2": -1.2, "r²SCAN+rVV10": -1.44, "optB88-vdW": -1.18, "RPBE": -0.44}, "in_rev-vdW-DF2": {"copies_by_their_bonds": {"C to 1 Rh (×2)": 3}, "bonds_to_the_slab_Å": {"C–Rh": "2.15 to 2.16"}, "to_the_nearest_other_copy_Å": "4.08 to 4.27", "mean_bader_charge_e": -0.09, "work_function_eV": 4.3, "largest_move_of_a_slab_atom_Å": 0.25, "structure_Å": "C 2.13 6.68 2.28; C 3.21 5.76 2.28; C -3.45 8.20 2.28; C -4.67 8.92 2.27; C 5.93 1.14 2.28; C 4.82 2.01 2.27"}}, {"copies": 4, "per_nm²": 4.0, "each_further_copy_eV": {"rev-vdW-DF2": -1.12, "r²SCAN+rVV10": -1.34, "optB88-vdW": -1.12, "RPBE": -0.3, "range": "1.04 eV, 107% of their mean size (0.22 eV without RPBE)", "signs": "agree"}, "mean_of_all_copies_eV": {"rev-vdW-DF2": -1.18, "r²SCAN+rVV10": -1.41, "optB88-vdW": -1.17, "RPBE": -0.4}, "in_rev-vdW-DF2": {"copies_by_their_bonds": {"C to 1 Rh (×2)": 4}, "bonds_to_the_slab_Å": {"C–Rh": "2.15"}, "to_the_nearest_other_copy_Å": "3.85 to 4.26", "mean_bader_charge_e": -0.11, "work_function_eV": 4.09, "largest_move_of_a_slab_atom_Å": 0.25, "structure_Å": "C 6.10 4.24 2.28; C 7.35 3.56 2.28; C 0.65 8.84 2.27; C 2.01 8.41 2.29; C -4.73 8.74 2.28; C -3.37 8.32 2.28; C 1.24 3.20 2.28; C 1.43 4.61 2.27"}}, {"copies": 5, "per_nm²": 5.0, "each_further_copy_eV": {"rev-vdW-DF2": -0.92, "r²SCAN+rVV10": -1.15, "optB88-vdW": -0.87, "RPBE": 0.35, "range": "1.50 eV, 182% of their mean size (0.28 eV without RPBE)", "signs": "differ, but only by RPBE's"}, "mean_of_all_copies_eV": {"rev-vdW-DF2": -1.13, "r²SCAN+rVV10": -1.36, "optB88-vdW": -1.11, "RPBE": -0.25}, "in_rev-vdW-DF2": {"copies_by_their_bonds": {"C to 1 Rh (×2)": 5}, "bonds_to_the_slab_Å": {"C–Rh": "2.12 to 2.16"}, "to_the_nearest_other_copy_Å": "3.38 to 3.43", "mean_bader_charge_e": -0.15, "work_function_eV": 4.17, "largest_move_of_a_slab_atom_Å": 0.25, "structure_Å": "C -1.09 3.32 2.13; C -0.75 1.88 2.09; C 2.68 0.85 2.25; C 2.67 2.27 2.25; C 3.42 6.46 2.26; C 2.11 5.92 2.28; C -2.10 6.54 2.29; C -3.44 6.07 2.26; C 6.08 1.26 2.09; C 6.44 -0.17 2.13"}}, {"copies": 6, "per_nm²": 6.0, "each_further_copy_eV": {"rev-vdW-DF2": -0.32, "r²SCAN+rVV10": -0.54, "optB88-vdW": -0.19, "RPBE": 1.17, "range": "1.71 eV, 308% of their mean size (0.35 eV without RPBE)", "signs": "differ, but only by RPBE's"}, "mean_of_all_copies_eV": {"rev-vdW-DF2": -0.99, "r²SCAN+rVV10": -1.22, "optB88-vdW": -0.95, "RPBE": -0.01}, "in_rev-vdW-DF2": {"copies_by_their_bonds": {"C to 1 Rh (×2)": 5, "C to 1 Rh; C to 2 Rh": 1}, "bonds_to_the_slab_Å": {"C–Rh": "2.10 to 2.53"}, "to_the_nearest_other_copy_Å": "3.08 to 3.36", "mean_bader_charge_e": -0.18, "work_function_eV": 4.19, "largest_move_of_a_slab_atom_Å": 0.23, "structure_Å": "C 1.95 8.22 2.09; C 2.28 6.80 2.11; C -1.35 7.46 2.13; C -1.41 8.87 2.32; C 5.95 8.17 2.04; C 5.82 6.71 2.10; C 7.00 3.54 2.13; C 7.45 2.15 2.11; C 3.80 2.63 1.98; C 3.54 3.99 2.27; C -0.39 3.56 2.03; C 0.04 2.16 2.10"}}, {"copies": 7, "per_nm²": 7.0, "each_further_copy_eV": {"rev-vdW-DF2": 0.5, "r²SCAN+rVV10": 0.34, "optB88-vdW": 0.6, "RPBE": 2.11, "range": "1.77 eV, 199% of their mean size (0.26 eV without RPBE)", "signs": "agree"}, "mean_of_all_copies_eV": {"rev-vdW-DF2": -0.78, "r²SCAN+rVV10": -1.0, "optB88-vdW": -0.73, "RPBE": 0.29}, "in_rev-vdW-DF2": {"copies_by_their_bonds": {"C to 1 Rh (×2)": 7}, "bonds_to_the_slab_Å": {"C–Rh": "2.10 to 2.17"}, "to_the_nearest_other_copy_Å": "3.06 to 3.15", "mean_bader_charge_e": -0.19, "work_function_eV": 4.4, "largest_move_of_a_slab_atom_Å": 0.12, "structure_Å": "C 5.60 0.99 2.10; C 6.47 -0.17 2.10; C -2.12 8.01 2.05; C -2.37 6.58 2.10; C 1.56 3.02 2.09; C 2.13 1.69 2.07; C 4.55 8.47 2.07; C 5.14 7.14 2.08; C 6.03 4.11 2.09; C 4.59 3.87 2.11; C 8.80 2.14 2.07; C 9.06 3.57 2.10; C 0.67 6.04 2.10; C 2.10 6.28 2.11"}}, {"copies": 8, "per_nm²": 7.9, "each_further_copy_eV": {"rev-vdW-DF2": 3.42, "r²SCAN+rVV10": 3.25, "optB88-vdW": 3.59, "RPBE": 5.06, "range": "1.81 eV, 47% of their mean size (0.34 eV without RPBE)", "signs": "agree"}, "mean_of_all_copies_eV": {"rev-vdW-DF2": -0.25, "r²SCAN+rVV10": -0.47, "optB88-vdW": -0.19, "RPBE": 0.89}, "in_rev-vdW-DF2": {"copies_by_their_bonds": {"C to 1 Rh (×2)": 8}, "bonds_to_the_slab_Å": {"C–Rh": "2.10 to 2.11"}, "to_the_nearest_other_copy_Å": "2.93", "mean_bader_charge_e": -0.18, "work_function_eV": 4.4, "largest_move_of_a_slab_atom_Å": 0.07, "structure_Å": "C 4.43 -0.28 2.07; C 4.93 1.07 2.06; C 8.47 2.06 2.07; C 8.97 3.41 2.06; C 1.74 4.39 2.07; C 2.23 5.74 2.06; C 5.78 6.72 2.07; C 6.28 8.07 2.06; C 2.02 1.44 2.07; C 0.60 1.69 2.08; C 3.37 8.44 2.07; C 1.95 8.69 2.08; C -0.67 6.11 2.07; C -2.09 6.35 2.08; C 6.06 3.78 2.07; C 4.64 4.02 2.08"}}], "denser_layers": "The search stopped once further copies bound over 3.5 eV more weakly than a lone one on PET-MAD. Beyond 6 in the cell further copies are unbound against C2H4(g) in every method, so those rows are forced packings. A real layer may saturate well before that.", "whether_the_methods_agree_on_further_copies": {"margin_eV": 0.05, "on_each_member's_sign": {"agree": 6, "disagree": 2}, "on_each_pair's_order": {"agree": 25, "disagree": 0, "too_close_to_tell": 3}}, "run_times": ["a search for a fragment's layers with the learned potential PET-MAD (118 atoms): 1,500 s on 16 vCPUs (AMD EPYC).", "anneals by molecular dynamics, and relaxations with a learned potential, and not DFT, 8 runs (70 to 112 atoms): 104 to 148 s each on one shared H100.", "relaxations with a learned potential, and not DFT, 8 runs (70 to 112 atoms): 1 to 5 s each on one shared H100.", "rev-vdW-DF2 relaxation of a slab in our DFT code, 34 runs (64 to 112 atoms): 27 to 156 s each on 16 vCPUs (AMD EPYC).", "rev-vdW-DF2 single point on a slab in our DFT code, with a search for lower electronic states, 10 runs (64 to 112 atoms): 21 to 305 s each on 16 vCPUs (AMD EPYC).", "r²SCAN+rVV10 single point on a slab in our DFT code, with a search for lower electronic states, 9 runs (64 to 112 atoms): 102 to 188 s each on 16 vCPUs (AMD EPYC).", "optB88-vdW single point on a slab in our DFT code, with a search for lower electronic states, 9 runs (64 to 112 atoms): 43 to 57 s each on 16 vCPUs (AMD EPYC).", "RPBE single point on a slab in our DFT code, with a search for lower electronic states, 9 runs (64 to 112 atoms): 26 to 45 s each on 16 vCPUs (AMD EPYC)."]}